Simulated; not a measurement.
{"fragment": "SiH2CH3", "formula": "SiCH5", "covered_by": "Si*, 24 in the cell, or 17.7 a nm²", "face": "Mo₃Si(110)", "about": "Part of a network of reactions for the thermal atomic layer deposition of Mo3Si on itself. The slab was cut from the crystal at rev-vdW-DF2's lattice (a = 4.891 Å), and is 6.7 Å thick, with its lowest 44% of atoms held and Si outermost. In rev-vdW-DF2 it had the lowest surface energy of 15 endings of 5 low-index faces that aren't polar, each in its smallest cell, at chemical potentials midway between those of the film's equilibria with its two neighbouring solids. In rev-vdW-DF2's tests of this slab with Cl, CO and an adatom, a finer k-mesh than the energies' moved an energy of adsorption by up to 0.008 eV (0.5%), a wider cell (where the site was the same) by 0.005 eV (0.3%), and more held layers by 0.05 eV (3.1%), where the percentages are of those energies' mean size.", "method": "Plane-wave PAW DFT in our DFT code. rev-vdW-DF2 made the structures and vibrations, from starts that learned potentials proposed, and r²SCAN+rVV10, optB88-vdW and RPBE are single points on those structures. optB88-vdW is close kin to rev-vdW-DF2, so their agreement shows little. RPBE has no dispersion, so it binds large fragments too weakly, to the slab and to each other. A star marks what is adsorbed. Energies are electronic, with no zero-point energy unless they say so. PET-MAD ran with D3 dispersion. The slab is Mo48Si24, with its lowest 32 atoms held, in a cell of 1.35 nm² by 27.5 Å, with a dipole correction. Its k-mesh is 2×2 shifted for structures and 3×3 shifted for energies, which are extrapolated from a Gaussian smearing of 0.2 eV. Each energy had a search for lower electronic states. rev-vdW-DF2's also tested for a magnet, and the other methods have spin only where it found one. In a bond or a structure the slab's atoms are marked (s) and the layer's (l), and z is from the slab's highest atom under the layer alone. Atoms count as bonded within 1.22 times the sum of their covalent radii plus 0.1 Å, and hollows of different stacking aren't told apart. Wavenumbers are with the slab held still, so by the reduced mass the stretch of a bond to one of its atoms is too low, by up to about half where that atom is much the lighter. The layer is held still too, so the stretch of a heavy atom's bond to one of its light atoms can be several times too low. The layer serves as the surface. Its atoms stay near their places in the lowest arrangement found in which all touch the slab, and none of the slab's moves by over about 1.8 Å. Each energy is taken against that layer alone. Whatever the equation names is added to the whole layer. Whether such a layer would form, or last at a process's temperature, isn't tested here.", "the_layer_alone_in_rev-vdW-DF2": {"copies_by_their_bonds": {"Si to 1 Si": 7, "Si to 3 Mo and 2 Si": 5, "Si to 2 Mo and 2 Si": 4, "Si to 1 Mo": 3, "Si to 2 Mo and 1 Si": 2, "Si to 3 Mo and 1 Si": 2, "Si to 3 Mo and 3 Si": 1}, "contacts_of_bonding_length_between_copies": {"Si–Si": 40}}, "known_errors": ["Against 9 binding energies of H, O and small molecules on Ru, Rh and Ir, derived from measurements, the mean absolute error was 0.33 eV (29% of the mean size) in rev-vdW-DF2, 0.49 (43%) in r²SCAN+rVV10, 0.33 (29%) in optB88-vdW and 0.29 (25%) in RPBE. In rev-vdW-DF2, all of them were too strong. RPBE's error is mostly that of NH₃ and two alkanes, which it binds too weakly or not at all. In rev-vdW-DF2, 7 differences between them of over 0.2 eV (0.61 on average) were 25% off, and 100% had the right sign. So rev-vdW-DF2 missed our pass mark (0.2 eV and 25%, with differences under 50% off and 85% right in sign). Trends between faces are barely tested. No measured case had a halogen, a precursor or a large ligand, or was on Mo or a compound.", "That check is of clean faces. Among spectators only two values were checked, water's binding among O on Ru and CO's barrier to burning among O on Rh (with 0.44 of a layer, against the measured 0.5), and the mean absolute error was 0.18 eV (20% of the mean size) in rev-vdW-DF2, 0.33 (37%) in r²SCAN+rVV10, 0.18 (21%) in optB88-vdW and 0.27 (30%) in RPBE. These are too few for a pass.", "A lower arrangement may exist. A fragment that is no step's reactant has seldom had such a start.", "Of 161 random states and tops on covered faces, a search twice as long from another seed found one lower by over 0.1 eV for 29 (18%), by 1.12 eV at most, and only a higher one for 25. It found one for 1 of the 2 that had none.", "In 14 random cases with no spin in the narrower cells, VASP's r²SCAN+rVV10 gave the saddles' heights over their two ends within 0.008 eV of this program's on average (1.0% of their mean size), and 0.04 eV at worst."], "search": "The learned potential PET-MAD relaxed 40 starts, and then 16 changes to the lowest. Another learned potential relaxed the lowest again, with more starts. DFT relaxed 4 of the proposed structures.", "reaction": "CH4(g) + SiH4(g) → SiH2CH3* + 1.5 H2(g)", "its_energy_eV": {"covered": {"rev-vdW-DF2": -0.38, "r²SCAN+rVV10": -0.47, "optB88-vdW": -0.39, "RPBE": 0.2, "range": "0.67 eV, 186% of their mean size (0.09 eV without RPBE)", "signs": "differ, but only by RPBE's"}, "clean": {"rev-vdW-DF2": -1.08, "r²SCAN+rVV10": -1.2, "optB88-vdW": -0.9, "RPBE": -0.41}}, "rise_from_the_clean_face_eV": {"rev-vdW-DF2": 0.69, "r²SCAN+rVV10": 0.73, "optB88-vdW": 0.5, "RPBE": 0.6, "range": "0.23 eV, 37% of their mean size (0.23 eV without RPBE)", "signs": "agree"}, "in_rev-vdW-DF2": {"bonded": "Si to 1 Si", "bonded_on_the_clean_face": "Si to 2 Mo and 2 Si; H to 1 Mo (×2)", "bonds_to_the_slab_Å": {"Si5–Si(l)": [2.37]}, "own_bonds_Å": {"C1–H2": 1.1, "C1–H3": 1.1, "C1–H4": 1.1, "C1–Si5": 1.88, "Si5–H6": 1.49, "Si5–H7": 1.5}, "bader_charge_e": 0.18, "bader_charges_e": {"C1": -0.72, "H2": 0.02, "H3": 0.01, "H4": 0.02, "Si5": 2.14, "H6": -0.65, "H7": -0.65}, "work_function_eV": {"the_layer_alone": 4.65, "with_it": 4.42}, "wavenumbers_cm-1": "47 54 95 143 152 275 410 573 648 685 831 854 897 1234 1399 1402 2102 2149 2932 3012 3016", "structure_Å": "C1 0.00 0.00 5.33; H2 0.94 -0.17 4.78; H3 -0.65 -0.87 5.16; H4 0.23 0.06 6.40; Si5 -0.86 1.57 4.76; H6 -0.03 2.80 4.98; H7 -2.15 1.74 5.52; Si(l) -1.60 1.42 2.52"}, "run_times": ["a search for a fragment's layers with the learned potential PET-MAD (104 atoms): 2,033 s on 16 vCPUs (AMD EPYC).", "anneals by molecular dynamics, and relaxations with a learned potential, and not DFT (96 atoms): 96 s on one shared H100.", "relaxations with a learned potential, and not DFT, 2 runs (96 to 103 atoms): 3 to 7 s each on one shared H100.", "rev-vdW-DF2 relaxation of a slab in our DFT code, 9 runs (96 to 103 atoms): 106 to 612 s each on 16 vCPUs (AMD EPYC, Intel Xeon).", "rev-vdW-DF2 single point on a slab in our DFT code, with a search for lower electronic states, 4 runs (96 to 103 atoms): 53 to 701 s each on 16 vCPUs (AMD EPYC, Intel Xeon).", "a search for a fragment's poses with the learned potential PET-MAD (103 atoms): 169 s on 16 vCPUs (AMD EPYC).", "r²SCAN+rVV10 single point on a slab in our DFT code, with a search for lower electronic states, 2 runs (96 to 103 atoms): 182 to 270 s each on 16 vCPUs (AMD EPYC).", "optB88-vdW single point on a slab in our DFT code, with a search for lower electronic states, 2 runs (96 to 103 atoms): 58 to 84 s each on 16 vCPUs (AMD EPYC, Intel Xeon).", "RPBE single point on a slab in our DFT code, with a search for lower electronic states, 2 runs (96 to 103 atoms): 76 to 229 s each on 16 vCPUs (Intel Xeon).", "rev-vdW-DF2 force constants of an adsorbate by finite differences in our DFT code, 2 runs (103 atoms): 284 to 798 s each on 16 vCPUs (AMD EPYC, Intel Xeon)."]}